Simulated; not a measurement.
{"material": "amorphous Si₀.₉Zr₀.₁O₂ on GaAs", "family": "amorphous insulators on silicon, germanium and other cubic channels", "design": {"channel": "GaAs", "host": "Si", "guest": "Zr", "share": 0.1, "nitrogen": 0}, "what": "one periodic stack of amorphous Si₀.₉Zr₀.₁O₂ and GaAs(001), with two interfaces", "formula": "Ga48Zr5As40O108Si43", "method": "A stack is periodic, with two abrupt interfaces on GaAs(001), and has no native oxide, interlayer, hydrogen or fixed charge. Both of the channel's faces end in Ga. The insulator has just enough extra anions to take the electrons of the faces' cut bonds. The insulator was melted and quenched between the faces by the learned potential PET-MAD, with every mass set to 25 u, under restraints that keep the channel whole, its back bonds free of anions, the anions apart and the film unpolarised. Then r²SCAN relaxed it for up to about eight steps at one k-point, with the channel's inner planes held, and lined up the two sides by the potentials at their atoms. The insulator's edges are medians over 6 cells of the glass alone, which PET-MAD quenched and r²SCAN relaxed. They are from PBE0 with 1/ε∞ of exact exchange, in one snapshot of PET-MAD's zero-point and 300 K vibrations. The channel's edges are HSE06's at r²SCAN's lattice, with the valence edge raised as spin–orbit coupling raises r²SCAN's. The code is our DFT code, but for the channel's lattice and spin–orbit shift and the glass's ε∞, which are VASP's.", "check_against_measurements": {"summary": "This method failed its check, against internal photoemission from one group on 12 channels and photoemission from seven groups on silicon. Between channels, a change in the insulator's conduction edge over the channel's valence edge was 0.68 eV off (root mean square), where 0.5 was allowed and predicting no change gives 0.70. A change of insulator was 0.69 eV off for electrons, against 0.64, and 0.87 for holes, against 0.92. Without silica, both were about twice as far off as predicting no change. Against internal photoemission, the conduction edges of insulators other than silica lay 0.5 eV too low on silicon, on average, and 0.5 eV too high on germanium. Barriers for holes were 0.7 eV too high on average, and Al₂O₃'s and HfO₂'s on silicon 0.9 to 2.3 eV too high. Nine of the alloy channels weren't compared, SiGe among them. The channel's gap, which the barrier for electrons subtracts, is unchecked, as are the density, the permittivity and the bonds.", "properties": {}}, "caveats": ["The potential feels no long-range field, and it sets where the ions near the interface end up, and so the interface's dipole. Melting eight pairs again in r²SCAN moved their mean barriers by up to 0.7 eV, and the standard errors leave that out.", "A stack has a gap if r²SCAN gives it over 0.3 eV at its one k-point. The others are averaged in, and the mean is unsound if they are the majority.", "By our own rule, a cell is partly crystallised if its cations' strongest Bragg peak is over half a perfect crystal's. Glassy ones have 0.15 to 0.4 of it, and some lie between.", "The hybrid's gaps of these glasses can miss those of real films by about 2 eV either way. Silica's is 9.9 eV against a measured 8.9 (Afanas'ev and Stesmans, 2000)."], "this_stack": {"electron_barrier_ev": 3.811, "hole_barrier_ev": 4.348, "r2scan_gap_at_one_k_point_ev": 1.331}, "mean_of_all_stacks": {"electron_barrier_ev": 3.791, "hole_barrier_ev": 4.368, "percent_with_a_gap": 90.0}, "partly_crystallised": false, "strongest_bragg_peak_of_the_cations": 0.199, "mean_atom_of_the_channel_faces": {"bonds_to_insulator_anions": 1.875, "bonds_to_insulator_cations": 0.125, "bonds_along_the_face": 0.0, "share_with_under_four_bonds": 0.125}, "largest_force_left_ev_angstrom": 0.041, "quench_ps": 13.8, "structure_from_learned_potential": {"lattice_angstrom": [[11.336, 0.0, 0.0], [0.0, 11.336, 0.0], [0.0, 0.0, 33.906]], "sites_fractional": [["Ga", 0.0091, 0.0008, 0.409], ["Ga", 0.229, 0.2234, 0.4169], ["Ga", 0.0179, 0.5258, 0.4119], ["Ga", 0.2268, 0.7276, 0.413], ["Ga", 0.4632, 0.9579, 0.4183], ["Ga", 0.7878, 0.3118, 0.4368], ["Ga", 0.5223, 0.5271, 0.4037], ["Ga", 0.7275, 0.7109, 0.4179], ["As", 0.121, 0.3674, 0.3764], ["As", 0.3756, 0.1176, 0.3775], ["As", 0.1226, 0.8665, 0.37], ["As", 0.365, 0.6207, 0.3709], ["As", 0.6369, 0.3641, 0.3814], ["As", 0.8681, 0.1414, 0.3832], ["As", 0.6253, 0.8697, 0.3806], ["As", 0.8724, 0.6266, 0.3712], ["Ga", 0.9941, 0.247, 0.335], ["Ga", 0.2499, 0.9993, 0.3333], ["Ga", 0.9952, 0.7473, 0.3309], ["Ga", 0.2433, 0.4901, 0.333], ["Ga", 0.5024, 0.2446, 0.3363], ["Ga", 0.7482, 0.0047, 0.3382], ["Ga", 0.5008, 0.7512, 0.3343], ["Ga", 0.75, 0.4949, 0.334], ["As", 0.125, 0.125, 0.2926], ["As", 0.375, 0.375, 0.2926], ["As", 0.125, 0.625, 0.2926], ["As", 0.375, 0.875, 0.2926], ["As", 0.625, 0.125, 0.2926], ["As", 0.875, 0.375, 0.2926], ["As", 0.625, 0.625, 0.2926], ["As", 0.875, 0.875, 0.2926], ["Ga", 0.0, 0.0, 0.2508], ["Ga", 0.25, 0.25, 0.2508], ["Ga", 0.0, 0.5, 0.2508], ["Ga", 0.25, 0.75, 0.2508], ["Ga", 0.5, 0.0, 0.2508], ["Ga", 0.75, 0.25, 0.2508], ["Ga", 0.5, 0.5, 0.2508], ["Ga", 0.75, 0.75, 0.2508], ["As", 0.125, 0.375, 0.209], ["As", 0.375, 0.125, 0.209], ["As", 0.125, 0.875, 0.209], ["As", 0.375, 0.625, 0.209], ["As", 0.625, 0.375, 0.209], ["As", 0.875, 0.125, 0.209], ["As", 0.625, 0.875, 0.209], ["As", 0.875, 0.625, 0.209], ["Ga", 0.0, 0.25, 0.1672], ["Ga", 0.25, 0.0, 0.1672], ["Ga", 0.0, 0.75, 0.1672], ["Ga", 0.25, 0.5, 0.1672], ["Ga", 0.5, 0.25, 0.1672], ["Ga", 0.75, 0.0, 0.1672], ["Ga", 0.5, 0.75, 0.1672], ["Ga", 0.75, 0.5, 0.1672], ["As", 0.125, 0.125, 0.1254], ["As", 0.375, 0.375, 0.1254], ["As", 0.125, 0.625, 0.1254], ["As", 0.375, 0.875, 0.1254], ["As", 0.625, 0.125, 0.1254], ["As", 0.875, 0.375, 0.1254], ["As", 0.625, 0.625, 0.1254], ["As", 0.875, 0.875, 0.1254], ["Ga", 0.0015, 0.0018, 0.0835], ["Ga", 0.2464, 0.2524, 0.0822], ["Ga", 0.0089, 0.4929, 0.0841], ["Ga", 0.2526, 0.756, 0.0807], ["Ga", 0.5022, 0.9979, 0.0847], ["Ga", 0.7355, 0.2636, 0.0862], ["Ga", 0.4946, 0.5072, 0.081], ["Ga", 0.7474, 0.7526, 0.085], ["As", 0.1304, 0.3805, 0.0367], ["As", 0.3785, 0.1232, 0.0448], ["As", 0.1363, 0.8976, 0.0377], ["As", 0.3829, 0.6392, 0.0367], ["As", 0.625, 0.3862, 0.0385], ["As", 0.8714, 0.1449, 0.0505], ["As", 0.6264, 0.8733, 0.0417], ["As", 0.8827, 0.63, 0.0467], ["Ga", 0.9731, 0.2704, 0.0026], ["Ga", 0.2963, 0.9992, 0.9921], ["Ga", 0.0388, 0.7292, 0.0121], ["Ga", 0.2367, 0.539, 0.9954], ["Ga", 0.5058, 0.2366, 0.0024], ["Ga", 0.7378, 0.0309, 0.013], ["Ga", 0.4987, 0.7802, 0.9907], ["Ga", 0.7916, 0.492, 0.0037], ["O", 0.9871, 0.4016, 0.7234], ["O", 0.3196, 0.1931, 0.5304], ["O", 0.3987, 0.8002, 0.5189], ["O", 0.108, 0.1334, 0.5027], ["Si", 0.1247, 0.4242, 0.7183], ["Si", 0.249, 0.7944, 0.8168], ["Si", 0.9501, 0.0716, 0.9446], ["O", 0.3894, 0.3355, 0.6611], ["Si", 0.1988, 0.2016, 0.7544], ["O", 0.7988, 0.6942, 0.5526], ["O", 0.8227, 0.6932, 0.4603], ["O", 0.0152, 0.1237, 0.9822], ["O", 0.7788, 0.9728, 0.8013], ["O", 0.7024, 0.2436, 0.9228], ["O", 0.7815, 0.3171, 0.7296], ["O", 0.5683, 0.6464, 0.5297], ["O", 0.6437, 0.2603, 0.7881], ["O", 0.5161, 0.5231, 0.6862], ["O", 0.7351, 0.6609, 0.8853], ["O", 0.0203, 0.3159, 0.8532], ["O", 0.1055, 0.0979, 0.865], ["O", 0.3425, 0.8186, 0.4393], ["Si", 0.7472, 0.9271, 0.6312], ["Si", 0.729, 0.6949, 0.9327], ["O", 0.1033, 0.729, 0.5664], ["O", 0.8519, 0.7778, 0.7388], ["Si", 0.4392, 0.6864, 0.5454], ["O", 0.9153, 0.3473, 0.5321], ["O", 0.8239, 0.4187, 0.8693], ["Si", 0.7655, 0.6727, 0.754], ["O", 0.9506, 0.9136, 0.5359], ["O", 0.4453, 0.0823, 0.677], ["Si", 0.3308, 0.202, 0.9302], ["O", 0.5769, 0.5622, 0.8405], ["O", 0.4327, 0.9062, 0.8868], ["O", 0.6209, 0.1194, 0.9841], ["O", 0.2141, 0.0181, 0.6843], ["O", 0.0422, 0.5017, 0.5746], ["O", 0.0169, 0.2878, 0.5998], ["Zr", 0.6464, 0.0857, 0.7948], ["O", 0.504, 0.3734, 0.5649], ["Si", 0.2561, 0.3409, 0.6438], ["O", 0.4585, 0.9237, 0.6227], ["Si", 0.8934, 0.9845, 0.828], ["O", 0.3911, 0.8845, 0.9744], ["O", 0.5249, 0.0552, 0.8349], ["O", 0.1457, 0.338, 0.5346], ["O", 0.857, 0.125, 0.5414], ["O", 0.3306, 0.5961, 0.5466], ["O", 0.3794, 0.4643, 0.8765], ["O", 0.9983, 0.9433, 0.7077], ["Si", 0.5129, 0.0493, 0.6365], ["O", 0.1121, 0.6305, 0.9808], ["O", 0.2556, 0.1055, 0.9545], ["Si", 0.5211, 0.3864, 0.6727], ["O", 0.95, 0.1801, 0.9136], ["O", 0.4355, 0.2621, 0.9561], ["O", 0.4149, 0.6888, 0.731], ["Si", 0.1216, 0.0189, 0.475], ["O", 0.462, 0.6725, 0.8947], ["O", 0.4593, 0.7182, 0.5919], ["O", 0.2247, 0.936, 0.4929], ["O", 0.7507, 0.6762, 0.8023], ["O", 0.648, 0.1095, 0.7366], ["O", 0.4803, 0.147, 0.6038], ["Si", 0.6299, 0.3842, 0.5871], ["Si", 0.3154, 0.7906, 0.7312], ["O", 0.7457, 0.5173, 0.5059], ["O", 0.9939, 0.5507, 0.8426], ["Si", 0.6708, 0.6723, 0.8416], ["O", 0.161, 0.7066, 0.8393], ["O", 0.2732, 0.4117, 0.603], ["O", 0.3208, 0.1521, 0.7357], ["Si", 0.6782, 0.1158, 0.9391], ["Si", 0.3409, 0.0418, 0.7056], ["O", 0.0859, 0.1477, 0.731], ["O", 0.7149, 0.2884, 0.5657], ["O", 0.6828, 0.5151, 0.5816], ["Si", 0.8541, 0.5634, 0.4787], ["O", 0.6021, 0.6235, 0.4337], ["O", 0.6544, 0.0318, 0.6438], ["Si", 0.4668, 0.7854, 0.8651], ["Si", 0.8068, 0.2541, 0.5304], ["O", 0.0258, 0.1238, 0.6572], ["O", 0.1586, 0.3704, 0.6754], ["O", 0.3946, 0.1373, 0.8927], ["O", 0.2266, 0.7732, 0.6948], ["O", 0.1503, 0.5641, 0.717], ["O", 0.8929, 0.3945, 0.7946], ["O", 0.8832, 0.4558, 0.4452], ["Si", 0.0786, 0.1689, 0.6158], ["O", 0.0206, 0.7207, 0.8979], ["O", 0.5873, 0.4714, 0.9113], ["O", 0.77, 0.5688, 0.9539], ["Si", 0.355, 0.8825, 0.4835], ["Si", 0.273, 0.4492, 0.9088], ["O", 0.02, 0.978, 0.8054], ["O", 0.0065, 0.9476, 0.4604], ["O", 0.1785, 0.618, 0.6416], ["Si", 0.5283, 0.7995, 0.6226], ["Zr", 0.1913, 0.5886, 0.5843], ["O", 0.0524, 0.0679, 0.5835], ["O", 0.6407, 0.6792, 0.7311], ["Si", 0.1407, 0.0381, 0.8231], ["O", 0.3812, 0.7596, 0.8284], ["O", 0.6651, 0.8253, 0.611], ["Si", 0.6976, 0.5984, 0.543], ["O", 0.3131, 0.4974, 0.9512], ["Si", 0.9926, 0.1847, 0.8683], ["O", 0.2343, 0.78, 0.7702], ["Si", 0.1364, 0.6686, 0.6831], ["Zr", 0.3797, 0.2642, 0.5782], ["Si", 0.205, 0.2397, 0.5065], ["O", 0.7563, 0.2554, 0.4853], ["O", 0.1265, 0.6223, 0.4337], ["O", 0.8637, 0.369, 0.9754], ["O", 0.8036, 0.0483, 0.9544], ["O", 0.5606, 0.3131, 0.711], ["Si", 0.4998, 0.5384, 0.881], ["O", 0.003, 0.723, 0.6827], ["O", 0.6059, 0.0385, 0.9084], ["Si", 0.9336, 0.4223, 0.8388], ["O", 0.2218, 0.2079, 0.6234], ["Si", 0.0787, 0.0541, 0.6949], ["O", 0.1615, 0.5276, 0.893], ["O", 0.2456, 0.3078, 0.9128], ["O", 0.8441, 0.9786, 0.6015], ["O", 0.8844, 0.122, 0.8441], ["Si", 0.8683, 0.4148, 0.7481], ["O", 0.191, 0.1487, 0.7983], ["O", 0.8154, 0.8671, 0.6683], ["O", 0.4523, 0.9813, 0.4711], ["Si", 0.0275, 0.3696, 0.5601], ["O", 0.6131, 0.7414, 0.9541], ["O", 0.5273, 0.7437, 0.6663], ["O", 0.3757, 0.921, 0.7289], ["O", 0.2322, 0.9321, 0.829], ["Si", 0.6568, 0.2538, 0.7396], ["O", 0.1946, 0.3454, 0.7515], ["O", 0.6069, 0.366, 0.6347], ["Si", 0.9378, 0.8342, 0.9057], ["Si", 0.0868, 0.6255, 0.8691], ["O", 0.9992, 0.9446, 0.9297], ["O", 0.2464, 0.2905, 0.4645], ["Si", 0.9172, 0.8275, 0.699], ["O", 0.1528, 0.0803, 0.4305], ["O", 0.9749, 0.594, 0.5009], ["Si", 0.5269, 0.656, 0.7035], ["Zr", 0.9609, 0.7384, 0.5356], ["O", 0.8348, 0.7922, 0.9363], ["O", 0.8905, 0.8897, 0.8644], ["Si", 0.4868, 0.0371, 0.8802], ["Si", 0.9257, 0.0214, 0.5648], ["O", 0.5981, 0.7954, 0.8456], ["Zr", 0.7468, 0.4099, 0.9195], ["O", 0.8206, 0.5468, 0.7423]]}, "structure_after_r2scan": {"lattice_angstrom": [[11.336, 0.0, 0.0], [0.0, 11.336, 0.0], [0.0, 0.0, 33.906]], "sites_fractional": [["Ga", 0.0087, 0.0018, 0.4091], ["Ga", 0.2289, 0.2241, 0.4176], ["Ga", 0.0182, 0.5265, 0.4124], ["Ga", 0.2289, 0.7275, 0.4128], ["Ga", 0.4637, 0.9574, 0.4185], ["Ga", 0.7922, 0.3159, 0.4379], ["Ga", 0.5224, 0.5264, 0.4037], ["Ga", 0.7271, 0.7114, 0.4173], ["As", 0.1211, 0.3677, 0.377], ["As", 0.3765, 0.1186, 0.3783], ["As", 0.1228, 0.8674, 0.3706], ["As", 0.3659, 0.6205, 0.3707], ["As", 0.6391, 0.3648, 0.382], ["As", 0.8689, 0.1431, 0.384], ["As", 0.6251, 0.8707, 0.3806], ["As", 0.873, 0.6266, 0.3713], ["Ga", 0.9948, 0.2469, 0.3352], ["Ga", 0.2504, 0.0004, 0.3337], ["Ga", 0.9961, 0.7479, 0.3311], ["Ga", 0.2431, 0.4901, 0.333], ["Ga", 0.5025, 0.2453, 0.3365], ["Ga", 0.7488, 0.0054, 0.3382], ["Ga", 0.5013, 0.7518, 0.3343], ["Ga", 0.7498, 0.4952, 0.3341], ["As", 0.125, 0.125, 0.2926], ["As", 0.375, 0.375, 0.2926], ["As", 0.125, 0.625, 0.2926], ["As", 0.375, 0.875, 0.2926], ["As", 0.625, 0.125, 0.2926], ["As", 0.875, 0.375, 0.2926], ["As", 0.625, 0.625, 0.2926], ["As", 0.875, 0.875, 0.2926], ["Ga", 0.0, 0.0, 0.2508], ["Ga", 0.25, 0.25, 0.2508], ["Ga", 0.0, 0.5, 0.2508], ["Ga", 0.25, 0.75, 0.2508], ["Ga", 0.5, 0.0, 0.2508], ["Ga", 0.75, 0.25, 0.2508], ["Ga", 0.5, 0.5, 0.2508], ["Ga", 0.75, 0.75, 0.2508], ["As", 0.125, 0.375, 0.209], ["As", 0.375, 0.125, 0.209], ["As", 0.125, 0.875, 0.209], ["As", 0.375, 0.625, 0.209], ["As", 0.625, 0.375, 0.209], ["As", 0.875, 0.125, 0.209], ["As", 0.625, 0.875, 0.209], ["As", 0.875, 0.625, 0.209], ["Ga", 0.0, 0.25, 0.1672], ["Ga", 0.25, 0.0, 0.1672], ["Ga", 0.0, 0.75, 0.1672], ["Ga", 0.25, 0.5, 0.1672], ["Ga", 0.5, 0.25, 0.1672], ["Ga", 0.75, 0.0, 0.1672], ["Ga", 0.5, 0.75, 0.1672], ["Ga", 0.75, 0.5, 0.1672], ["As", 0.125, 0.125, 0.1254], ["As", 0.375, 0.375, 0.1254], ["As", 0.125, 0.625, 0.1254], ["As", 0.375, 0.875, 0.1254], ["As", 0.625, 0.125, 0.1254], ["As", 0.875, 0.375, 0.1254], ["As", 0.625, 0.625, 0.1254], ["As", 0.875, 0.875, 0.1254], ["Ga", 0.0019, 0.0006, 0.0838], ["Ga", 0.2464, 0.2523, 0.0823], ["Ga", 0.0082, 0.4933, 0.0838], ["Ga", 0.253, 0.7542, 0.0807], ["Ga", 0.5019, 0.9982, 0.0846], ["Ga", 0.7345, 0.2636, 0.0861], ["Ga", 0.4948, 0.5064, 0.081], ["Ga", 0.748, 0.7516, 0.0851], ["As", 0.1286, 0.3779, 0.0366], ["As", 0.3753, 0.1209, 0.0448], ["As", 0.1356, 0.8949, 0.0377], ["As", 0.3824, 0.6368, 0.0365], ["As", 0.6223, 0.3834, 0.0377], ["As", 0.8697, 0.1415, 0.0512], ["As", 0.6248, 0.8702, 0.0418], ["As", 0.8811, 0.6288, 0.046], ["Ga", 0.9707, 0.2648, 0.0032], ["Ga", 0.292, 0.9939, 0.9926], ["Ga", 0.0385, 0.7265, 0.0116], ["Ga", 0.2361, 0.5341, 0.9956], ["Ga", 0.5029, 0.2324, 0.0022], ["Ga", 0.7368, 0.0273, 0.0138], ["Ga", 0.4979, 0.7769, 0.9905], ["Ga", 0.7895, 0.488, 0.004], ["O", 0.9832, 0.3947, 0.7233], ["O", 0.3237, 0.1846, 0.5287], ["O", 0.3994, 0.7978, 0.5184], ["O", 0.1072, 0.1295, 0.5036], ["Si", 0.1211, 0.4175, 0.7195], ["Si", 0.2457, 0.7883, 0.8179], ["Si", 0.9472, 0.0667, 0.9454], ["O", 0.3895, 0.3294, 0.6639], ["Si", 0.1953, 0.1949, 0.7561], ["O", 0.8005, 0.6896, 0.5572], ["O", 0.8213, 0.6952, 0.46], ["O", 0.0129, 0.1173, 0.983], ["O", 0.7784, 0.9657, 0.8016], ["O", 0.7, 0.2366, 0.9231], ["O", 0.7839, 0.2989, 0.7321], ["O", 0.5715, 0.6476, 0.5312], ["O", 0.6394, 0.2386, 0.7883], ["O", 0.5162, 0.5153, 0.688], ["O", 0.7342, 0.6555, 0.8853], ["O", 0.0172, 0.3092, 0.8536], ["O", 0.104, 0.0928, 0.8667], ["O", 0.3452, 0.8196, 0.4387], ["Si", 0.7435, 0.9229, 0.6319], ["Si", 0.7277, 0.6888, 0.9328], ["O", 0.1116, 0.727, 0.5721], ["O", 0.8504, 0.7645, 0.7382], ["Si", 0.4399, 0.685, 0.5452], ["O", 0.9205, 0.3425, 0.5343], ["O", 0.8188, 0.4109, 0.8694], ["Si", 0.7619, 0.6615, 0.7539], ["O", 0.9544, 0.9073, 0.5387], ["O", 0.4412, 0.0794, 0.678], ["Si", 0.3273, 0.1948, 0.9303], ["O", 0.5775, 0.5511, 0.8411], ["O", 0.432, 0.895, 0.8878], ["O", 0.6195, 0.1153, 0.9852], ["O", 0.2103, 0.0125, 0.6854], ["O", 0.0485, 0.5006, 0.5743], ["O", 0.0172, 0.2885, 0.6031], ["Zr", 0.6371, 0.0648, 0.7932], ["O", 0.5017, 0.3645, 0.5657], ["Si", 0.2582, 0.3352, 0.6456], ["O", 0.4539, 0.9182, 0.6251], ["Si", 0.8916, 0.9786, 0.8291], ["O", 0.3905, 0.8823, 0.9751], ["O", 0.5208, 0.0427, 0.8359], ["O", 0.1525, 0.3264, 0.5394], ["O", 0.8572, 0.1201, 0.5418], ["O", 0.3335, 0.5915, 0.5459], ["O", 0.3798, 0.454, 0.8769], ["O", 0.9944, 0.9355, 0.7082], ["Si", 0.5087, 0.0446, 0.6376], ["O", 0.1126, 0.6267, 0.9812], ["O", 0.2512, 0.1012, 0.9554], ["Si", 0.5221, 0.3789, 0.6741], ["O", 0.948, 0.1772, 0.9149], ["O", 0.4345, 0.254, 0.9552], ["O", 0.4098, 0.6823, 0.7312], ["Si", 0.1216, 0.0168, 0.4749], ["O", 0.4614, 0.6626, 0.8947], ["O", 0.4542, 0.7161, 0.5921], ["O", 0.2253, 0.9338, 0.4924], ["O", 0.7501, 0.6658, 0.8023], ["O", 0.6451, 0.0944, 0.7348], ["O", 0.475, 0.1412, 0.6045], ["Si", 0.6278, 0.3776, 0.5878], ["Si", 0.3118, 0.7856, 0.7318], ["O", 0.7503, 0.5204, 0.5074], ["O", 0.9903, 0.544, 0.8447], ["Si", 0.6697, 0.6626, 0.8417], ["O", 0.1559, 0.6993, 0.8387], ["O", 0.2762, 0.4068, 0.6049], ["O", 0.3169, 0.146, 0.7368], ["Si", 0.6747, 0.1098, 0.9401], ["Si", 0.3372, 0.0369, 0.7064], ["O", 0.0825, 0.1389, 0.7332], ["O", 0.7161, 0.2847, 0.5663], ["O", 0.6787, 0.5093, 0.5823], ["Si", 0.8563, 0.57, 0.4796], ["O", 0.6003, 0.6263, 0.4329], ["O", 0.6506, 0.0276, 0.6444], ["Si", 0.4652, 0.7756, 0.8653], ["Si", 0.8099, 0.2512, 0.5314], ["O", 0.023, 0.1207, 0.6592], ["O", 0.1598, 0.3639, 0.677], ["O", 0.3883, 0.1263, 0.8929], ["O", 0.2215, 0.768, 0.6959], ["O", 0.1443, 0.5582, 0.7188], ["O", 0.8924, 0.3914, 0.7951], ["O", 0.8873, 0.4604, 0.4469], ["Si", 0.0766, 0.1671, 0.6181], ["O", 0.0215, 0.7163, 0.8989], ["O", 0.5867, 0.4642, 0.9128], ["O", 0.7691, 0.5632, 0.954], ["Si", 0.3565, 0.8821, 0.4833], ["Si", 0.2728, 0.4421, 0.9092], ["O", 0.0188, 0.9731, 0.8068], ["O", 0.0049, 0.9485, 0.4606], ["O", 0.1812, 0.6063, 0.6439], ["Si", 0.5243, 0.7947, 0.6236], ["Zr", 0.1998, 0.584, 0.5861], ["O", 0.0496, 0.0678, 0.5853], ["O", 0.6356, 0.6757, 0.7324], ["Si", 0.1392, 0.0319, 0.825], ["O", 0.3773, 0.751, 0.8291], ["O", 0.6604, 0.822, 0.6117], ["Si", 0.6992, 0.5964, 0.545], ["O", 0.3129, 0.4904, 0.9516], ["Si", 0.9905, 0.1789, 0.8697], ["O", 0.2319, 0.7788, 0.771], ["Si", 0.1339, 0.6611, 0.6843], ["Zr", 0.3748, 0.2567, 0.5776], ["Si", 0.2054, 0.234, 0.5073], ["O", 0.7614, 0.2566, 0.4862], ["O", 0.1277, 0.6228, 0.4335], ["O", 0.8616, 0.3644, 0.9759], ["O", 0.801, 0.0431, 0.9547], ["O", 0.5648, 0.3046, 0.7118], ["Si", 0.4999, 0.5283, 0.8816], ["O", 0.0008, 0.7161, 0.6817], ["O", 0.6003, 0.0317, 0.9101], ["Si", 0.9301, 0.416, 0.8399], ["O", 0.2207, 0.2031, 0.6249], ["Si", 0.0748, 0.0476, 0.6965], ["O", 0.1632, 0.5233, 0.8933], ["O", 0.2428, 0.3013, 0.913], ["O", 0.8408, 0.9748, 0.6023], ["O", 0.8827, 0.1142, 0.8461], ["Si", 0.8648, 0.4044, 0.7487], ["O", 0.1906, 0.1415, 0.8], ["O", 0.8125, 0.8606, 0.6684], ["O", 0.453, 0.982, 0.4713], ["Si", 0.0316, 0.3658, 0.5625], ["O", 0.6115, 0.7363, 0.9538], ["O", 0.5241, 0.7341, 0.6665], ["O", 0.374, 0.9152, 0.7289], ["O", 0.2298, 0.9252, 0.8313], ["Si", 0.657, 0.2375, 0.7399], ["O", 0.1889, 0.3386, 0.7532], ["O", 0.6057, 0.3597, 0.6355], ["Si", 0.9363, 0.8286, 0.9063], ["Si", 0.0851, 0.6198, 0.87], ["O", 0.9962, 0.9403, 0.9299], ["O", 0.2383, 0.2924, 0.4657], ["Si", 0.9143, 0.8191, 0.699], ["O", 0.1534, 0.0799, 0.4308], ["O", 0.9762, 0.6033, 0.5025], ["Si", 0.5235, 0.6492, 0.7044], ["Zr", 0.9655, 0.7326, 0.5423], ["O", 0.8339, 0.7856, 0.9368], ["O", 0.8879, 0.8815, 0.8648], ["Si", 0.4826, 0.0273, 0.8814], ["Si", 0.9249, 0.0179, 0.5661], ["O", 0.5949, 0.7849, 0.8445], ["Zr", 0.7464, 0.4022, 0.9206], ["O", 0.8083, 0.5328, 0.7414]]}, "definitions": "The barrier for holes is the channel's valence edge less the insulator's, and that for electrons is the insulator's conduction edge less the channel's. By our own rule, the glass's valence edge passes over one filled level for every 20 anions, which in oxides usually puts it 0.2 to 0.7 eV under the highest, and with nitrogen can put it further. Its conduction edge passes over up to as many empty levels that are spread over fewer than ten atoms.", "run_times": ["r²SCAN and HSE06 on the channel's crystal in our DFT code (8 atoms): 46 s on 16 vCPUs (Intel Xeon).", "melt, quench and vibrations of the glass with PET-MAD, 6 runs (114 atoms): 2,374 to 2,482 s each on 4 vCPUs (AMD EPYC).", "r²SCAN relaxation of the glass in our DFT code, 6 runs (114 atoms): 124 to 277 s each on 16 vCPUs (AMD EPYC, Intel Xeon).", "levels of the glass in our DFT code, once with HSE06 and twice with dielectric-dependent PBE0, 6 runs (114 atoms): 188 to 464 s each on 16 vCPUs (AMD EPYC, Intel Xeon).", "melt and quench of the insulator on the channel with PET-MAD, 10 runs (244 atoms): 585 to 1,295 s each on 16 vCPUs (AMD EPYC, Intel Xeon).", "r²SCAN relaxation of the stack in our DFT code, 10 runs (244 atoms): 261 to 763 s each on 16 vCPUs (AMD EPYC, Intel Xeon)."]}